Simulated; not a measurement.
{"formula": "Na4P2S6", "space_group": "C2/m", "property": "band gap", "method": {"name": "HSE06, without phonons or spin–orbit coupling, but for the values that name the coupling", "program": "dft", "known_error": "In our tests on 150 semiconductors to which it gave 1 to 4 eV, HSE06 missed the measured gap by 0.3 eV on average, and was up to about 1 eV too narrow in ionic ones."}, "notes": ["HSE06's band edges were sought on its k-mesh, at points where the ground state's bands lie at or near their edges, and where its own levels pointed to a narrower gap. So a place that symmetry doesn't fix is usually taken from those bands, and is only rough.", "Coordinates of k are in the reciprocal axes of the conventional cell."], "caution": "The crystal's structure or ground state is in some doubt; see the notes after the results.", "values": {"band_gap_eV": 3.85, "gap_type": "indirect", "valence_top_at": "zone-boundary point k = (0, 1, 0)", "conduction_bottom_at": "zone-boundary point k = (0, 0, 0.5)", "least_direct_gap_eV": 4.19, "least_direct_gap_at": "near k = (0.34, 1, −0.03)", "band_gap_with_spin_orbit_eV": 3.85}, "structure": {"cell": {"a": 6.747, "b": 11.214, "c": 7.53, "beta": 107.03}, "sites": [["Na", "4g", 0, 0.1627, 0], ["Na", "4h", 0, 0.3159, 0.5], ["P", "4i", 0.4457, 0, 0.8421], ["S", "4i", 0.2947, 0, 0.2426], ["S", "8j", 0.2232, 0.3488, 0.2314]], "relaxed_in": "r²SCAN", "starting_structure": "a calculated one from the Materials Project"}, "ground_state": {"method": "r²SCAN", "program": "dft", "energy_above_hull_meV_per_atom": 0, "band_gap_eV": 3.19, "magnetic_order": "none"}, "notes_on_the_results": {"notes": ["Spin–orbit coupling doesn't change the gap in r²SCAN on this structure, and so is taken not to change HSE06's.", "The remaining notes are on the crystal's structure and ground state.", "Learned potentials relaxed some other structures of this formula and put them higher, and DFT didn't calculate them, so one may still be lower."]}, "run_times": {"this_property": ["HSE06 single point with band energies (12 atoms, 3×3×3 k-mesh, bands at 6 k-points): 11 s on 16 vCPUs (AMD EPYC).", "r²SCAN+SOC single point with band energies (12 atoms, 32 k-points, with a search for the band edges over many further k-points): 7 s on 16 vCPUs (Intel Xeon).", "Together these used 4.8 vCPU-minutes.", "Of these, the runs added for a study of the band edges with spin–orbit coupling (methods run: r²SCAN+SOC) used 1.9 vCPU-minutes.", "A calculation may also rest on runs that weren't added for it."]}}